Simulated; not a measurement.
{"formula": "EuPd2Sn2", "space_group": "P4/nmm", "property": "Bader charges", "method": {"name": "r²SCAN, with Bader's analysis of the density", "program": "our DFT code", "known_error": "In our tests on over 100 crystals, our DFT code's and VASP's mean charges of an element differed by 0.01 e in the median, and by about 0.3 e at most, in perchlorates, where our DFT code's match a calculation with all the electrons."}, "notes": ["Sites are numbered by element in the order of the structure's list, and are given only where an element's atoms differ by 0.05 e or more.", "A Bader charge is not an oxidation state: in a salt it's usually smaller, and in an alloy it also counts how the atoms share the space.", "Our own script averages the atoms' charges, and gives any maximum of the density on a bond between two like atoms of a non-metal or metalloid to those atoms.", "Electrons between the atoms, as in an electride, count as an atom's unless the density has a maximum there.", "The values leave out spin–orbit coupling.", "The remaining notes are on the crystal's structure and ground state.", "r²SCAN puts Eu's filled 4f levels too high, which narrows the gap of a compound of divalent Eu or closes it, and its volume can be 5% too small.", "r²SCAN can choose the wrong magnetic order in a metal."], "caution": "The crystal's structure or ground state is in some doubt; see the notes after the results.", "values": {"mean_charges_e": {"Eu": 1.4, "Pd": -0.89, "Sn": 0.18}, "charges_of_unlike_sites_e": {"Pd1": -0.76, "Pd2": -1.01}, "mean_basin_volumes_Å3": {"Eu": 21.2, "Pd": 23.1, "Sn": 23.0}}, "structure": {"origin_choice": 2, "cell": {"a": 4.589, "c": 10.77}, "sites": [["Eu", "2c", 0.25, 0.25, 0.2452], ["Pd", "2a", 0.75, 0.25, 0], ["Pd", "2c", 0.25, 0.25, 0.6314], ["Sn", "2b", 0.75, 0.25, 0.5], ["Sn", "2c", 0.25, 0.25, 0.8756]], "relaxed_in": "r²SCAN", "starting_structure": "a calculated one from the Materials Project"}, "ground_state": {"method": "r²SCAN", "program": "our DFT code", "energy_above_hull_meV_per_atom": 0, "magnetic_order": "antiferromagnetic"}, "notes_on_the_results": {"notes": ["The remaining notes are on the crystal's structure and ground state.", "Spin–orbit coupling takes the ground state's density of states at the Fermi level from 0.63 to 0.83 per eV per atom. So large a change may come from a sharp peak, and is then unreliable."]}, "run_times": {"this_property": ["Our DFT code, r²SCAN single point with Bader charges (20 atoms, 192 k-points, spin-polarised): 59 s on 16 vCPUs (AMD EPYC)."]}}